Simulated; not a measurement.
{"formula": "MnCoGe", "space_group": "P-62m", "property": "orbital make-up of the electronic states", "method": {"name": "r²SCAN, with Löwdin's projections of the states", "program": "our DFT code", "known_error": "In our tests on 61 crystals, our DFT code and VASP agreed within 0.05 eV on a centre and 1 point on a share nine times in ten, but another choice of orbitals often changes a share by 10 to 60% of itself, and typically moves a centre by 0.1 eV, or by 0.3 for an early metal's d and 0.7 for a metal's p."}, "notes": ["Our DFT code projects the states on free atoms' orbitals, made orthogonal by Löwdin's method, and our own script averages over energy, so counts and shares are approximate.", "A shell's centre is the mean energy of the middle 80% of its filled states, over all its element's atoms, and its marks are the means around their 10% and 90% points. Its count includes its share of the bonds, so a formally empty shell has one too.", "Energies are from the Fermi level, and states are counted down to −12 eV, or −17 for Ge 4s and Ge 4p. A shell may have gaps between its marks, so its centre is a mean and needn't be a level. Weight in a distant band can pull a mark far out, and the centre too.", "Densities of states are of both spins, and are converged to about 5%, except beside narrow peaks and in dips. Those at the Fermi level are averaged over about 0.1 eV, so beside a steep edge they take in its tail.", "The rest of the states lies in shells that aren't named, such as most elements' outer s, or in no orbital, as between the atoms. Most metals' empty p shells aren't projected on, so their neighbours' counts and shares take in part of that weight.", "The remaining notes are on the crystal's structure and ground state.", "r²SCAN puts the magnetic metals Cr, Fe and Co too low in energy beside many of their compounds, so one that has been made can seem unstable, most of all where that element is among its competing phases.", "r²SCAN can give a metal moments that are too large, or that the real one lacks, and can choose the wrong order.", "r²SCAN's large moments on Mn made several metals' volumes over 5% too large in our tests."], "caution": "The crystal's structure or ground state is in some doubt; see the notes after the results.", "values": {"filled_shells": {"Mn 3d": {"electrons_per_atom": 5.7, "centre_eV": -2.45, "lower_mark_eV": -4.5, "upper_mark_eV": -0.7}, "Co 3d": {"electrons_per_atom": 8.0, "centre_eV": -1.71, "lower_mark_eV": -3.8, "upper_mark_eV": -0.6}, "Ge 4s": {"electrons_per_atom": 1.5, "centre_eV": -9.45, "lower_mark_eV": -11.6, "upper_mark_eV": -4.1}, "Ge 4p": {"electrons_per_atom": 3.1, "centre_eV": -4.18, "lower_mark_eV": -7.4, "upper_mark_eV": -1.2}}, "states_at_the_fermi_level_per_eV_per_atom": 0.43, "mean_states_per_eV_per_atom_in_ranges_from_the_fermi_level": {"−1.5 to 0 eV": 1.36, "−0.3 to 0 eV": 0.72, "0 to 0.3 eV": 0.24, "0 to 1.5 eV": 0.39}, "shares_at_the_fermi_level_percent": {"Co 3d": 43, "Mn 3d": 28, "Ge 4p": 16, "Ge 4s": 3, "the rest": 9}, "states_at_the_fermi_level_per_eV_per_atom_of_its_element": {"Mn 3d": 0.37, "Co 3d": 0.56, "Ge 4s": 0.039, "Ge 4p": 0.21}}, "structure": {"cell": {"a": 6.737, "c": 2.899}, "sites": [["Mn", "3f", 0.3791, 0, 0], ["Co", "1a", 0, 0, 0], ["Co", "2d", "1/3", "2/3", 0.5], ["Ge", "3g", 0.7103, 0, 0.5]], "relaxed_in": "r²SCAN", "starting_structure": "a calculated one from the Alexandria database"}, "ground_state": {"method": "r²SCAN", "program": "our DFT code", "energy_above_hull_meV_per_atom": 83, "magnetic_order": "ferromagnetic"}, "notes_on_the_results": {"notes": ["Within 1.5 eV of the Fermi level the density of states, per eV and atom and averaged over about 0.1 eV, is highest (2.08) at −1.00 eV. It stays above half of that from −2.93 to −0.48 eV, which reaches beyond those 1.5 eV. Within 1.5 eV of the Fermi level it is lowest (0.18) at +0.25 eV.", "The remaining notes are on the crystal's structure and ground state.", "The crystal lies 83 meV per atom above another structure of this formula, one built by analogy with a form of MnRhGe, in space group Ima2.", "Another structure of this formula, one from the Materials Project in space group Pnma, lies 62 meV per atom below the crystal."]}, "run_times": {"this_property": ["Our DFT code, r²SCAN single point with density of states (9 atoms, 432 k-points, 2,783-point k-mesh for the density of states, spin-polarised): 43 s on 16 vCPUs (AMD EPYC)."]}}